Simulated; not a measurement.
{"formula": "K3Ge2Nb3O13", "space_group": "P-62m", "property": "Bader charges", "method": {"name": "r²SCAN, with Bader's analysis of the density", "program": "our DFT code", "known_error": "In our tests on over 100 crystals, our DFT code's and VASP's mean charges of an element differed by 0.01 e in the median, and by about 0.3 e at most, in perchlorates, where our DFT code's match a calculation with all the electrons."}, "notes": ["Sites are numbered by element in the order of the structure's list, and are given only where an element's atoms differ by 0.05 e or more.", "A Bader charge is not an oxidation state: in a salt it's usually smaller, and in an alloy it also counts how the atoms share the space.", "Our own script averages the atoms' charges, and gives any maximum of the density on a bond between two like atoms of a non-metal or metalloid to those atoms.", "The remaining notes are on the crystal's structure and ground state.", "In a wide-gap oxide of Ti, V, Nb, Ta, Mo or W, the gap in r²SCAN is typically 0 to 15% below the measured edge of absorption, by our tests."], "structure": {"cell": {"a": 9.283, "c": 7.752}, "sites": [["K", "3f", 0.3975, 0, 0], ["K", "3g", 0.3924, 0, 0.5], ["Ge", "4h", "1/3", "2/3", 0.2262], ["Nb", "6i", 0.7686, 0, 0.2501], ["O", "2c", "1/3", "2/3", 0], ["O", "3f", 0.7202, 0, 0], ["O", "3g", 0.7945, 0, 0.5], ["O", "6i", 0.1732, 0, 0.2199], ["O", "12l", 0.1771, 0.7033, 0.2914]], "relaxed_in": "r²SCAN", "starting_structure": "a calculated one from the Materials Project"}, "values": {"mean_charges_e": {"K": 0.87, "Ge": 2.5, "Nb": 2.94, "O": -1.26}, "charges_of_unlike_sites_e": {"O1": -1.38, "O2": -1.23, "O3": -1.16, "O4": -1.2, "O5": -1.31}, "mean_basin_volumes_Å3": {"K": 18.3, "Ge": 7.6, "Nb": 9.0, "O": 14.8}}, "ground_state": {"method": "r²SCAN", "program": "our DFT code", "energy_above_hull_meV_per_atom": 28, "magnetic_order": "none"}, "run_times": {"this_property": ["Our DFT code, r²SCAN single point with Bader charges (42 atoms, 80 k-points): 25 s on 16 vCPUs (AMD EPYC)."]}}